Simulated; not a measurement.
{"formula": "BaSr3Ge2", "space_group": "Pmc2_1", "property": "lattice thermal conductivity", "of": {"temperature_K": 600}, "method": {"name": "the phonons' Boltzmann equation with three-phonon, four-phonon and isotope scattering, and wave-like tunnelling between branches, on forces from r²SCAN", "program": "The DFT code, phono3py 4.13 and FourPhonon 1.3, with our own scripts for the force constants", "known_error": "In our test of r²SCAN near 300 K on 7 crystals with such strongly damped phonons, it was typically a factor of 1.4 from the measured value, and mostly too low."}, "notes": ["Ba and Sr are ordered here on sites with like surroundings, over which a real sample may mix them at random. The conductivity is the ordered model's. Scattering by disorder is left out, so the disordered alloy's may be several times lower, above all where it mixes unlike masses.", "The conductivity is a mean over directions, for the perfect lattice as it is at 0 K, whether or not that survives to this temperature.", "The force constants were fitted to the forces in 118 randomly displaced supercells, with Born charges found by perturbation theory with r²SCAN.", "The strongest bonds set the cubic forces' share, which says little of a loosely held atom.", "The carriers' medians are weighted by the heat that each mode carries, and that of the free path needn't be the product of the other two. These medians follow whichever modes still carry the heat, so more scattering can raise them.", "Branches are counted from the lowest at each wavevector.", "The phonons' mesh has 637 wavevectors, and a listed mode's share of the heat is that of all its equivalent wavevectors together. The modes nearest Γ also stand for the longer waves that the mesh misses, so their shares, and those of the lowest frequencies, depend on the mesh. The four-phonon rates are sampled at random, so the lifetime and share of a mode that is scattered mostly that way can be far off.", "Tunnelling between branches is in the conductivity, and is left out of the shares of the heat and of the medians.", "An element's sites are numbered in the order in which the structure lists them.", "Wavevectors q are in the reciprocal axes of the conventional cell."], "caution": "Some of these results are doubtful; see the notes after them.", "values": {"conductivity_W_per_m_K": 0.54, "conductivity_by_axis_W_per_m_K": {"a": 0.54, "b": 0.57, "c": 0.5}, "isotopically_pure_conductivity_W_per_m_K": 0.54, "conductivity_in_100_nm_grains_W_per_m_K": 0.5, "conductivity_by_axis_within_one_100_nm_grain_W_per_m_K": {"a": 0.51, "b": 0.53, "c": 0.47}, "frequency_below_which_heat_is_carried_in_100_nm_grains_cm-1": {"50%": 36, "90%": 110}, "percent_of_heat_by_the_lowest_three_branches_in_100_nm_grains": 56, "lattice_thermal_diffusivity_mm2_per_s": 0.46, "isochoric_heat_capacity_MJ_per_m3_K": 1.17, "heat_carriers": {"median_free_path_nm": 4.3, "median_speed_km_per_s": 1.6, "median_lifetime_ps": 2.7, "percent_of_heat_capacity_that_carries_half_the_heat": 1.3}, "frequency_below_which_heat_is_carried_cm-1": {"50%": 32, "90%": 108}, "percent_of_heat_by_frequency_cm-1": {"0 to 20": 27, "20 to 40": 32, "40 to 60": 11, "60 to 80": 8, "80 to 100": 8, "100 to 120": 8, "120 to 140": 4, "over 140": 2}, "percent_of_heat_by_branch": {"1": 17, "2": 20, "3": 24, "4": 3, "5": 3, "6": 2, "7 to 36": 31}, "modes_that_carry_the_most_heat": [{"branch": 3, "at": "q = (0, 1/7, 0)", "equivalent_wavevectors": 2, "frequency_cm-1": 17, "speed_km_per_s": 3.4, "lifetime_ps": 18, "percent_of_heat": 3.5}, {"branch": 3, "at": "q = (1/13, 0, 0)", "equivalent_wavevectors": 2, "frequency_cm-1": 17, "speed_km_per_s": 3.4, "lifetime_ps": 18, "percent_of_heat": 3.5}, {"branch": 3, "at": "q = (0, 1/7, 1/7)", "equivalent_wavevectors": 4, "frequency_cm-1": 25, "speed_km_per_s": 3.2, "lifetime_ps": 7.8, "percent_of_heat": 2.6}, {"branch": 3, "at": "q = (1/13, 1/7, 1/7)", "equivalent_wavevectors": 8, "frequency_cm-1": 31, "speed_km_per_s": 3.1, "lifetime_ps": 3.9, "percent_of_heat": 2.2}, {"branch": 3, "at": "q = (0, 0, 1/7)", "equivalent_wavevectors": 2, "frequency_cm-1": 18, "speed_km_per_s": 3.1, "lifetime_ps": 9.6, "percent_of_heat": 1.9}, {"branch": 3, "at": "q = (1/13, 1/7, 0)", "equivalent_wavevectors": 4, "frequency_cm-1": 24, "speed_km_per_s": 3.2, "lifetime_ps": 5.8, "percent_of_heat": 1.9}, {"branch": 2, "at": "q = (0, 1/7, 0)", "equivalent_wavevectors": 2, "frequency_cm-1": 10, "speed_km_per_s": 2.0, "lifetime_ps": 27, "percent_of_heat": 1.8}, {"branch": 2, "at": "q = (1/13, 1/7, 1/7)", "equivalent_wavevectors": 8, "frequency_cm-1": 17, "speed_km_per_s": 1.9, "lifetime_ps": 8.3, "percent_of_heat": 1.7}], "heat_capacity_weighted_anharmonic_linewidth_percent_of_frequency": 6.4, "cubic_forces_at_classical_thermal_displacements_percent_of_harmonic": 26, "four_phonon_percent_of_heat_carrying_phonons_scattering": 21, "tunnelling_percent_of_conductivity": 43}, "structure": {"cell": {"a": 5.222, "b": 9.624, "c": 8.385}, "sites": [["Ba", "2a", 0, 0.076, 0], ["Sr", "2a", 0, 0.3323, 0.3714], ["Sr", "2b", 0.5, 0.1735, 0.6665], ["Sr", "2b", 0.5, 0.4254, 0.0426], ["Ge", "2a", 0, 0.3538, 0.7575], ["Ge", "2b", 0.5, 0.1523, 0.2777]], "relaxed_in": "r²SCAN", "starting_structure": "a calculated one from the Alexandria database"}, "ground_state": {"method": "r²SCAN", "program": "dft", "energy_above_hull_meV_per_atom": 4, "magnetic_order": "none"}, "notes_on_the_results": {"notes": ["The conductivity would be 17% higher without four-phonon scattering, and unchanged in the relaxation-time approximation.", "Our own correction for the longest sound waves, which phono3py's mesh samples poorly, gives 7% of the conductivity.", "The grains' walls are taken to scatter every phonon. The conductivity in grains includes 0.23 W/(m K) of tunnelling, which was calculated again with the walls' scattering added to the modes' widths. The values by axis within one grain include tunnelling.", "Tunnelling isn't calculated again for the mean values without four-phonon scattering and with one isotope of each element, but is held at 0.23 W/(m K).", "By the fitted force constants, the lowest optical mode at Γ is 49 cm⁻¹, moving the atoms mostly along a, with 59% of its kinetic energy on Ba, 22% on Sr (15% on Sr3) and 18% on Ge; and the lowest mode of the waves that double the cell, at q = (0, 1/2, 0), is 28 cm⁻¹, moving the atoms mostly along a, with 45% of its kinetic energy on Ba, 31% on Sr (22% on Sr2) and 24% on Ge (19% on Ge1). Under 40 cm⁻¹ the fit can be off by tens of cm⁻¹, and can hide a weak instability. A mode can be low because its atoms are heavy, so these shares needn't show which atom is held most loosely.", "At 600 K its phonons are strongly damped. Heat then also shifts their frequencies, which is left out, and can change the value by a third or more.", "A separate calculation of its harmonic spectrum, by frozen waves, found no imaginary mode at its own wavevectors.", "The remaining notes are on the crystal's structure and ground state.", "In r²SCAN, a gap as narrow as this crystal's is often half the real one, or less."]}, "run_times": {"this_property": ["Drawing of randomly displaced supercells: 1 s on 4 vCPUs (AMD EPYC).", "r²SCAN single point, 122 runs: from 11 s (36 atoms, 15 k-points) to 3.1 min (60 atoms, 18 k-points) on 16 vCPUs, summing to 74 min.", "r²SCAN DFPT permittivity and Born charges with their ground state (12 atoms, 90 k-points, further k-points of its own for the field's response): 1.7 min on 16 vCPUs (AMD EPYC).", "phono3py and FourPhonon, phonon Boltzmann transport with three-phonon scattering and randomly sampled four-phonon processes, after a fit of force constants to given forces (12 atoms, 637 three-phonon q-points): 2.9 min on 16 vCPUs (Intel Xeon).", "Together these used 21 vCPU-hours."]}}